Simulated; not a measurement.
{"formula": "BeGaAlSe4", "space_group": "I-4", "property": "effective masses", "method": {"name": "r²SCAN without spin–orbit coupling or phonons, as the bare bands' conductivity masses, averaged over each edge's carriers at 300 K", "program": "The DFT code and BoltzTraP2 26.3.1", "known_error": "In our tests against HSE06 with spin–orbit coupling, r²SCAN's mean masses were 8% off for the electrons of 12 semiconductors and 13% off for the holes of nine, which were mostly too light."}, "notes": ["A carrier's mass is the harmonic mean over directions.", "The distance to the next band is the least at one k-point, among the states within 0.1 eV of the edge.", "Spin–orbit coupling splits a degenerate valence top, and can make the holes' density-of-states mass lighter.", "The remaining notes are on the crystal's structure and ground state.", "The gap in r²SCAN is typically 20 to 30% too narrow, by our tests."], "values": {"electron_mass_mₑ": 0.24, "electron_masses_by_direction_mₑ": {"in the ab plane": 0.2, "along c": 0.37}, "electron_density_of_states_mass_mₑ": 0.25, "effective_density_of_conduction_states_at_300_K_per_cm3": 3.2e+18, "conduction_bottom_at": "Γ", "distance_to_the_next_conduction_band_eV": 0.63, "hole_mass_mₑ": 0.88, "hole_masses_by_direction_mₑ": {"in the ab plane": 0.87, "along c": 0.91}, "hole_density_of_states_mass_mₑ": 2.3, "effective_density_of_valence_states_at_300_K_per_cm3": 8.7e+19, "valence_top_at": "Γ", "distance_to_the_next_valence_band_eV": 0.0}, "structure": {"cell": {"a": 5.426, "c": 10.7}, "sites": [["Be", "2a", 0, 0, 0], ["Ga", "2c", 0, 0.5, 0.25], ["Al", "2d", 0, 0.5, 0.75], ["Se", "8g", 0.2461, 0.2489, 0.8868]], "relaxed_in": "r²SCAN", "starting_structure": "a calculated one from the Alexandria database"}, "ground_state": {"method": "r²SCAN", "program": "dft", "energy_above_hull_meV_per_atom": 0, "magnetic_order": "none"}, "notes_on_the_results": {"notes": ["Two bands meet at the valence top, to within 5 meV."]}, "run_times": {"this_property": ["r²SCAN single point with band energies, 2 runs (7 atoms, 75 k-points): 20 s (bands at 101 k-points) and 23 s (bands at 67 k-points) on 4 vCPUs (Intel Xeon).", "r²SCAN single point with band energies, 4 runs (7 atoms, 75 k-points): from 16 s (bands at 263 k-points) to 32 s (bands at 320 k-points) on 16 vCPUs (Intel Xeon), summing to 94 s.", "BoltzTraP2, band interpolation and Boltzmann transport (7 atoms, 4 bands, 688 irreducible k-points): 39 s on 4 vCPUs (AMD EPYC).", "Together these used 31 vCPU-minutes."]}}